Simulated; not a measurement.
{"formula": "LiFe(SeO3)2", "space_group": "I-42d", "property": "relaxed structure and formation energy", "method": {"name": "r²SCAN+U (U = 2.5 eV on Fe)", "program": "dft", "known_error": "On oxides and halides with a U in our tests, it missed measured formation enthalpies by 0.03 eV per atom and volumes by 1% on average. Its competing phases and elements may have used any of our builds. Put on one zero, their energies agreed within 0.13 meV per atom in nine of ten, but about one magnetic run in fifty ended in another state."}, "notes": ["A learned potential took the relaxation's first steps, and DFT finished it. No distortion of lower symmetry was looked for, except any that an order of spins or orbitals brings, so the crystal may be unstable against one.", "The hull is built from a list of measured and predicted phases of these elements, in the same method. Most of those were relaxed by a learned potential and then loosely by DFT, which in a few left the potential's cell as it was.", "The energies of the metals with a U, and of O₂, F₂ and Cl₂, each have a shift that is fitted to measured formation enthalpies.", "A label such as O1 counts that element's sites, in the structure's order.", "The formation energy is relative to bcc Li, Fe's fitted energy, trigonal Se and O₂'s fitted energy.", "Our list of phases has no other structure of this formula, so none was compared.", "In our tests on oxides, the gap in r²SCAN with a U missed measured ones by 0.5 eV on average, and was about as often too wide as too narrow.", "r²SCAN+U can choose the wrong magnetic order, or give one to a crystal that really has none."], "values": {"formation_energy_eV_per_atom": -1.385, "energy_above_hull_meV_per_atom": 0, "band_gap_eV": 2.86, "gap_is_direct": false, "least_direct_gap_eV": 2.87, "density_g_per_cm3": 3.68, "volume_Å3_per_atom": 14.3, "magnetic_order": "antiferromagnetic", "kind_of_order_is_decided_in_this_method": true, "net_moment_μB_per_formula_unit": 0.0, "dimensions_of_bonding": 3, "is_polar": false, "nearest_neighbours_Å": {"Se–O": 1.69, "Fe–O": 1.99, "Li–O": 1.99}, "neighbours": {"Li": "6 O (4 at 1.99 and 2 at 2.75 Å)", "Fe": "6 O (2 at 1.99 and 4 at 2.03 Å) [FeO₆ octahedron, angles 84 to 94°]", "Se": "3 O (1 at 1.69, 1 at 1.71 and 1 at 1.72 Å) [SeO₃ trigonal pyramid]", "O1": "1 Se at 1.71 Å, 2 Li at 1.99 and 2.75 Å and 1 Fe at 2.03 Å", "O2": "1 Se at 1.69 Å and 1 Fe at 1.99 Å (Se–O–Fe 130°)", "O3": "1 Se at 1.72 Å, 1 Li at 1.99 Å and 1 Fe at 2.03 Å"}, "shortest_distances_of_other_pairs_Å": {"Li–Fe": 2.95}, "lowest_mixture_of_other_formulas": [{"formula": "Fe2(SeO3)3", "space_group": "P6_3/m", "share_of_atoms": 0.7, "formation_energy_eV_per_atom": -1.183}, {"formula": "Li2SeO3", "space_group": "C2/c", "share_of_atoms": 0.3, "formation_energy_eV_per_atom": -1.772, "structure_is_by_analogy": true}], "energy_above_that_mixture_meV_per_atom": -25}, "structure": {"cell": {"a": 10.696, "c": 9.999}, "sites": [["Li", "8d", 0.0648, 0.25, 0.125], ["Fe", "8d", 0.7886, 0.25, 0.125], ["Se", "16e", 0.0541, 0.7253, 0.8403], ["O", "16e", 0.0701, 0.7094, 0.2543], ["O", "16e", 0.0814, 0.2084, 0.7901], ["O", "16e", 0.1592, 0.6828, 0.4949]], "relaxed_in": "r²SCAN+U (U = 2.5 eV on Fe)", "before_relaxation": {"source": "a calculated one from the Materials Project", "space_group": "I-42d", "cell": {"a": 10.849, "c": 10.157}, "sites": [["Li", "8d", 0.0646, 0.25, 0.125], ["Fe", "8d", 0.7874, 0.25, 0.125], ["Se", "16e", 0.0547, 0.7257, 0.8416], ["O", "16e", 0.0715, 0.7081, 0.2533], ["O", "16e", 0.082, 0.2096, 0.7909], ["O", "16e", 0.1589, 0.6824, 0.4954]]}}, "notes_on_the_results": {"notes": ["Through its 6 O, Li shares edges with 3 Fe and 2 Se, and corners with 4 Li (Li–O–Li 157°) and 2 Se. Through its 6 O, Fe shares edges with 3 Li, and corners with 6 Se. Through its 3 O, Se shares an edge with 1 Li, and corners with 1 Li and 3 Fe.", "The relaxed crystal is itself among the listed phases, one from the Materials Project, and the Materials Project or the COD lists a sample in its space group.", "Occupations of the d shells' natural orbitals, out of 1 for each spin, with U = 2.5 eV on Fe: Fe, majority 1.00 × 3, 0.99 × 2 and minority 0.24 × 2, 0.10, 0.08 × 2.", "The band gap is indirect, from a point near k = (0.58, 0, 0) to the zone-boundary point k = (1, 0, 0). At their nearest, the two edges' k-points lie 0.25 Å⁻¹ apart. The least direct gap lies at a point near k = (0.68, 0, 0). Here k is in the reciprocal axes of the conventional cell."]}, "run_times": {"relaxation_and_ground_state": ["The learned potential PET-OMat, first guess at the structure, which DFT may not use (40 atoms): 13 s on 4 vCPUs (AMD EPYC).", "r²SCAN+U single point, 13 runs (spin-polarised): from 16 s (40 atoms, 3×3×3 k-mesh) to 43 s (40 atoms, 4×4×4 k-mesh) on 16 vCPUs (AMD EPYC), summing to 5.7 min.", "r²SCAN+U single point (40 atoms, 3×3×3 k-mesh, light settings): 21 s on 4 vCPUs (AMD EPYC).", "r²SCAN+U relaxation (40 atoms, 3×3×3 k-mesh, spin-polarised, 6 steps): 34 s on 16 vCPUs (AMD EPYC).", "r²SCAN+U single point with band energies, 2 runs (40 atoms, 4×4×4 k-mesh, spin-polarised): 67 s (bands at 27 k-points) and 74 s (bands at 37 k-points) on 16 vCPUs (AMD EPYC).", "Together these used 2.3 vCPU-hours."]}}